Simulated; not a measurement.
{"formula": "KCoF3", "space_group": "Pm-3m", "property": "the optical frequencies, with the atoms that move in each", "method": {"name": "lattice dynamics at Γ, starting from the crystal as relaxed in vdW-DF2", "program": "VASP 6.6.1", "run_in": "vdW-DF2", "as_run": ["VASP calculated the vibrations at Γ from displacements in vdW-DF2, for the relaxed crystal, in its magnetic order and averaged over that order's domains."], "in_general": "The harmonic frequencies at the zone centre of the primitive cell are calculated in the ground state's own method and magnetic order, for a metal or an insulator. They leave out the longitudinal shift, anharmonicity and the rest of the zone, so they can't show that a crystal is stable. Against 15 or more crystals' measurements, r²SCAN's and HSE06's highest frequency was typically 2 or 3% off, more if soft. Our DFT code gives the force constants, or VASP the forces on displaced atoms, from which our own scripts take them. The scripts impose the crystal's symmetry and the acoustic sum rule, and find the modes."}, "notes": ["VASP calculated the vibrations at Γ from displacements in vdW-DF2, for the relaxed crystal, in its magnetic order and averaged over that order's domains."], "structure": {"cell": {"a": 4.155}, "sites": [["K", "1a", 0, 0, 0], ["Co", "1b", 0.5, 0.5, 0.5], ["F", "3c", 0, 0.5, 0.5]], "relaxed_in": "vdW-DF2", "starting_structure": "a measured one from the Crystallography Open Database"}, "values": {"lowest_optical_vibration_at_Γ_in_cm⁻¹": 121, "highest_vibration_at_Γ_without_the_longitudinal_shift_in_cm⁻¹": 393}, "notes_on_the_results": {"notes": ["Optical vibrations at Γ in cm⁻¹, each with the element that has the largest share of its kinetic energy: 121 (×3, 74% K), 152 (×3, 100% F), 201 (×3, 61% F), 393 (×3, 86% F). In a polar crystal these are the transverse frequencies.", "Each element's frequency in cm⁻¹, if one of its atoms moved in every primitive cell, all in step, with the other atoms held, as a root mean square over sites and directions: K 105, Co 196 and F 247. The root mean square of all the frequencies at Γ, with the three acoustic ones as zero, is 216 cm⁻¹."]}, "run_times": {"this_calculation": ["VASP, vdW-DF2 forces in one displaced cell for Γ phonons, 4 runs (10 atoms, 196 k-points, spin-polarised): 5.0 to 38 min each on 16 vCPUs, summing to 54 min."]}}